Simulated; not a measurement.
{"formula": "Sr2MnGeSe5", "space_group": "Cmc2_1", "property": "orbital make-up of the electronic states", "method": {"name": "r²SCAN+rVV10, with Löwdin's projections of the states", "program": "our DFT code", "known_error": "In our tests on 61 crystals, our DFT code and VASP agreed within 0.05 eV on a centre and 1 point on a share nine times in ten, but another choice of orbitals often changes a share by 10 to 60% of itself, and typically moves a centre by 0.1 eV, or by 0.3 for an early metal's d and 0.7 for a metal's p."}, "notes": ["Our DFT code projects the states on free atoms' orbitals, made orthogonal by Löwdin's method, and our own script averages over energy, so counts and shares are approximate.", "A shell's centre is the mean energy of the middle 80% of its filled states, over all its element's atoms, and its marks are the means around their 10% and 90% points. Its count includes its share of the bonds, so a formally empty shell has one too.", "Energies are from the Fermi level, and states are counted down to −12 eV, or −17 for Ge 4s, Ge 4p and Se 4p. A shell may have gaps between its marks, so its centre is a mean and needn't be a level. Weight in a distant band can pull a mark far out, and the centre too.", "Densities of states are of both spins, and are converged to about 5%, except beside narrow peaks and in dips. Those at the Fermi level are averaged over about 0.1 eV, so beside a steep edge they take in its tail.", "The rest of the states lies in shells that aren't named, such as most elements' outer s, or in no orbital, as between the atoms. Most metals' empty p shells aren't projected on, so their neighbours' counts and shares take in part of that weight.", "The empty d shell of Sr is projected on for the shares, and not for the counts.", "The d shell of Sr is wide enough to take in part of the neighbours' states, so its weight at the Fermi level can be too high.", "These states are calculated without spin–orbit coupling, which would split Se 4p.", "The remaining notes are on the crystal's structure and ground state.", "r²SCAN+rVV10 can give a metal moments that are too large, or that the real one lacks, and can choose the wrong order."], "caution": "The crystal's structure or ground state is in some doubt; see the notes after the results.", "values": {"filled_shells": {"Mn 3d": {"electrons_per_atom": 5.3, "centre_eV": -2.91, "lower_mark_eV": -3.8, "upper_mark_eV": -1.0}, "Ge 4s": {"electrons_per_atom": 1.3, "centre_eV": -10.05, "lower_mark_eV": -14.7, "upper_mark_eV": -6.5}, "Ge 4p": {"electrons_per_atom": 2.3, "centre_eV": null, "lower_mark_eV": null, "upper_mark_eV": -3.0}, "Se 4p": {"electrons_per_atom": 4.9, "centre_eV": -2.59, "lower_mark_eV": -4.9, "upper_mark_eV": -1.0}}, "states_at_the_fermi_level_per_eV_per_atom": 0.098, "mean_states_per_eV_per_atom_in_ranges_from_the_fermi_level": {"−1.5 to 0 eV": 0.47, "−0.3 to 0 eV": 0.18, "0 to 0.3 eV": 0.069, "0 to 1.5 eV": 0.11}, "shares_at_the_fermi_level_percent": {"Se 4p": 61, "Mn 3d": 14, "Ge 4s": 8, "Ge 4p": 6, "Sr 4d": 5, "the rest": 5}, "states_at_the_fermi_level_per_eV_per_atom_of_its_element": {"Sr 4d": 0.02, "Mn 3d": 0.13, "Ge 4s": 0.072, "Ge 4p": 0.056, "Se 4p": 0.11}}, "structure": {"cell": {"a": 3.966, "b": 19.097, "c": 12.239}, "sites": [["Sr", "4a", 0, 0.1235, 0], ["Sr", "4a", 0, 0.1274, 0.3701], ["Mn", "4a", 0, 0.2224, 0.7218], ["Ge", "4a", 0, 0.4357, 0.1269], ["Se", "4a", 0, 0.0368, 0.7388], ["Se", "4a", 0, 0.2914, 0.3593], ["Se", "4a", 0, 0.3184, 0.069], ["Se", "4a", 0, 0.3525, 0.6865], ["Se", "4a", 0, 0.4954, 0.9603]], "relaxed_in": "r²SCAN+rVV10", "starting_structure": "a calculated one from the Alexandria database"}, "ground_state": {"method": "r²SCAN+rVV10", "program": "our DFT code", "energy_above_hull_meV_per_atom": 41, "magnetic_order": "antiferromagnetic", "kind_of_order_is_decided_in_this_method": false}, "notes_on_the_results": {"notes": ["Part of Ge 4p lies far down, among the s bands, which pull its lower mark down to −13.5 eV, and can pull its centre too, which comes out at −6.18 eV, so neither is given as a value.", "Within 1.5 eV of the Fermi level the density of states, per eV and atom and averaged over about 0.1 eV, is highest (0.99) at the lower end of that range. Within 1.5 eV of the Fermi level it is lowest (0.058) at +0.30 eV.", "The remaining notes are on the crystal's structure and ground state.", "The magnetic order is undecided, since the lowest states are too close to rank with confidence.", "The ground state's bands, in r²SCAN+rVV10, touch or overlap only slightly, and that functional can close a real gap."]}, "run_times": {"this_property": ["Our DFT code, r²SCAN+rVV10 single point with density of states, 2 runs (36 atoms, 81 k-points, 408-point k-mesh for the density of states, spin-polarised): 12 to 14 min each on 16 vCPUs (AMD EPYC).", "Of these, the runs added for the analysis of the shells (methods run: r²SCAN+rVV10) used 3.6 vCPU-hours.", "Of these, the runs added for the analysis of the Fermi level (methods run: r²SCAN+rVV10) used 3.3 vCPU-hours.", "A calculation may also rest on runs that weren't added for it."]}}